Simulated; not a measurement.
{"formula": "LaRh2Ga2", "space_group": "I4/mmm", "property": "electric field gradients and quadrupole couplings", "method": {"name": "r²SCAN", "program": "dft", "known_error": "In our tests on 74 crystals, 83 quadrupole couplings of various elements lay typically 10% from the measured ones, and within 25% four times in five, though small ones can be far off."}, "notes": ["The gradients are for atoms at rest. Vzz is the tensor's principal value of largest size. A coupling is the size of eQVzz/h, for the isotope's tabulated quadrupole moment Q (Stone, IAEA, INDC(NDS)-0833, 2021)."], "caution": "Some of these results are doubtful; see the notes after them.", "structure": {"cell": {"a": 4.313, "c": 10.117}, "sites": [["La", "2a", 0, 0, 0], ["Rh", "4d", 0, 0.5, 0.25], ["Ga", "4e", 0, 0, 0.3677]], "relaxed_in": "r²SCAN", "starting_structure": "a calculated one from the Alexandria database"}, "values": {"sites": {"La": {"Vzz_1e21_V_per_m2": -15.7, "asymmetry": 0.0, "isotope": "139La", "quadrupole_coupling_size_MHz": 78.4, "highest_NQR_line_MHz": 16.8}, "Rh": {"Vzz_1e21_V_per_m2": 2.65, "asymmetry": 0.0}, "Ga": {"Vzz_1e21_V_per_m2": 1.7, "asymmetry": 0.0, "Vzz_axis": "along c (towards a neighbouring Ga)", "isotope": "69Ga", "quadrupole_coupling_size_MHz": 7.05, "highest_NQR_line_MHz": 3.52}}}, "ground_state": {"method": "r²SCAN", "program": "dft", "energy_above_hull_meV_per_atom": 0, "magnetic_order": "none"}, "notes_on_the_results": {"notes": ["By Löwdin's projections, Ga's p orbital along the axis of Vzz holds 0.77 electrons, and the two across it 0.75 each on average. These counts move charge from anions to cations, so they compare only between sites with like neighbours, and to about 0.03 electron. In our tests an imbalance of under 0.2 electron followed the gradient poorly.", "At La and Rh, a coarser mesh of k-points may change the gradient by up to a quarter, or by 0.04 × 10²¹ V/m² where it is small."]}, "run_times": {"this_property": ["r²SCAN single point with electric field gradients, 2 runs (5 atoms): 18 s (2,025 k-points) and 33 s (4,608 k-points) on 4 vCPUs (AMD EPYC).", "r²SCAN single point (5 atoms, 972 k-points): 14 s on 4 vCPUs (AMD EPYC).", "Together these used 4.3 vCPU-minutes."]}}